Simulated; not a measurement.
{"formula": "CaMnTe2", "space_group": "P-3m1", "property": "orbital make-up of the electronic states", "method": {"name": "r²SCAN+rVV10, with Löwdin's projections of the states", "program": "our DFT code", "known_error": "In our tests on 61 crystals, our DFT code and VASP agreed within 0.05 eV on a centre and 1 point on a share nine times in ten, but another choice of orbitals often changes a share by 10 to 60% of itself, and typically moves a centre by 0.1 eV, or by 0.3 for an early metal's d and 0.7 for a metal's p."}, "notes": ["Our DFT code projects the states on free atoms' orbitals, made orthogonal by Löwdin's method, and our own script averages over energy, so counts and shares are approximate.", "A shell's centre is the mean energy of the middle 80% of its filled states, over all its element's atoms, and its marks are the means around their 10% and 90% points. Its count includes its share of the bonds, so a formally empty shell has one too.", "Energies are from the valence-band top, and states are counted down to −12 eV, or −17 for Te 5s and Te 5p. A shell may have gaps between its marks, so its centre is a mean and needn't be a level. Weight in a distant band can pull a mark far out, and the centre too.", "The shares of the highest filled and the lowest empty state are means over any states that are degenerate with them. Those within 0.3 eV can differ, since a flatter band nearby can outweigh that state.", "The rest of the states lies in shells that aren't named, such as most elements' outer s, or in no orbital, as between the atoms. Most metals' empty p shells aren't projected on, so their neighbours' counts and shares take in part of that weight.", "The empty d shell of Ca is projected on for the shares, and not for the counts.", "The d shell of Ca is wide enough to take in part of the neighbours' states, so its weight in the filled states can be too high.", "These states are calculated without spin–orbit coupling, which would split Te 5p.", "The remaining notes are on the crystal's structure and ground state.", "Without a U, the gap in r²SCAN+rVV10 of a compound with moments on an open d shell can be several times too narrow.", "r²SCAN+rVV10 can choose the wrong magnetic order, or give one to a crystal that really has none."], "values": {"filled_shells": {"Mn 3d": {"electrons_per_atom": 5.4, "centre_eV": -3.27, "lower_mark_eV": -4.0, "upper_mark_eV": -1.5}, "Te 5s": {"electrons_per_atom": 1.9, "centre_eV": -10.72, "lower_mark_eV": -11.2, "upper_mark_eV": -9.5}, "Te 5p": {"electrons_per_atom": 5.2, "centre_eV": -2.3, "lower_mark_eV": -4.1, "upper_mark_eV": -0.6}}, "shares_within_0.3_eV_of_the_valence_band_top_percent": {"Te 5p": 75, "Mn 3d": 15, "Ca 3d": 6, "Te 5s": 1, "the rest": 2}, "shares_within_0.3_eV_of_the_conduction_band_bottom_percent": {"Mn 3d": 37, "Ca 3d": 34, "Te 5p": 5, "Te 5s": 1, "the rest": 23}, "shares_of_the_highest_filled_state_percent": {"Te 5p": 79, "Mn 3d": 16, "Ca 3d": 4, "Te 5s": 1, "the rest": 2}, "shares_of_the_lowest_empty_state_percent": {"Ca 3d": 38, "Mn 3d": 33, "Te 5p": 4, "Te 5s": 1, "the rest": 24}}, "structure": {"cell": {"a": 4.265, "c": 7.151}, "sites": [["Ca", "1a", 0, 0, 0], ["Mn", "1b", 0, 0, 0.5], ["Te", "2d", "1/3", "2/3", 0.2749]], "relaxed_in": "r²SCAN+rVV10", "starting_structure": "a calculated one from the Alexandria database"}, "ground_state": {"method": "r²SCAN+rVV10", "program": "our DFT code", "energy_above_hull_meV_per_atom": 60, "magnetic_order": "antiferromagnetic"}, "run_times": {"this_property": ["Our DFT code, r²SCAN+rVV10 single point with density of states, 2 runs (16 atoms, 4×4×4 k-mesh, 8×8×8 k-mesh for the density of states, spin-polarised): 73 to 76 s each on 16 vCPUs (AMD EPYC).", "Of these, the runs added for the analysis of the shells (methods run: r²SCAN+rVV10) used 19 vCPU-minutes.", "Of these, the runs added for the analysis of the band edges (methods run: r²SCAN+rVV10) used 20 vCPU-minutes.", "A calculation may also rest on runs that weren't added for it."]}}